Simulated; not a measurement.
{"formula": "Na2Sc2RuO6", "space_group": "C2/m", "property": "refractive index and optical absorption", "method": {"name": "r²SCAN by independent particles, moved to HSE06's gap, without excitons, local fields, phonons or spin–orbit coupling", "program": "dft", "known_error": "We have no test on magnets, and in our tests on 54 other crystals with direct gaps over 1.2 eV, it missed the refractive index measured below the gap by 3% on average."}, "notes": ["The onsets share the error of HSE06's gap. In our one test on a magnet of a 4d or 5d metal HSE06's gap was about 2 eV wider than the measured one, and in 44 magnetic insulators of 3d metals it missed by 0.7 eV on average.", "The remaining notes are on the crystal's structure and ground state.", "r²SCAN can choose the wrong magnetic order, or give one to a crystal that really has none."], "caution": "Some of these results are doubtful; see the notes after them.", "structure": {"cell": {"a": 5.385, "b": 9.252, "c": 5.754, "beta": 107.53}, "sites": [["Na", "4g", 0, 0.162, 0], ["Sc", "4h", 0, 0.3371, 0.5], ["Ru", "2c", 0, 0, 0.5], ["O", "4i", 0.2573, 0, 0.3007], ["O", "8j", 0.2183, 0.1634, 0.6938]], "relaxed_in": "r²SCAN", "starting_structure": "a calculated one from the Alexandria database"}, "values": {"refractive_index_at_long_wavelengths": 2.0, "electronic_permittivity": 3.98, "refractive_index_at_589_nm": 2.09, "refractive_index_at_589_nm_by_polarisation": {"nearly perpendicular to the ab plane": 1.9, "at 5° from a": 2.11, "at 5° from b": 2.24}, "birefringence_at_long_wavelengths": 0.259, "birefringence_at_589_nm": 0.334, "abbe_number": null, "onset_of_direct_absorption_at_1_per_μm_eV": 2.34, "onset_above_band_gap_eV": 0.05, "onset_of_direct_absorption_at_10_per_μm_eV": 3.53, "direct_absorption_at_589_nm_per_μm": 0, "efficiency_of_an_ideal_solar_cell_0.5_μm_thick_by_direct_absorption_percent": 7.1}, "ground_state": {"method": "r²SCAN", "program": "dft", "energy_above_hull_meV_per_atom": 51, "magnetic_order": "antiferromagnetic"}, "notes_on_the_results": {"notes": ["Every transition is moved up by 1.57 eV, which makes the least direct gap 2.33 eV, as in HSE06. The band gap in HSE06 is 2.29 eV, and without phonons nothing is absorbed between the two.", "The transition across r²SCAN's least direct gap is forbidden or nearly so: its Kane energy 2|p|²/m is under 0.01 eV. No transition at that point up to 3.0 eV higher has a mean Kane energy of 1 eV.", "Some polarisation reaches 1 per μm at 2.33 eV, and each has done so by 2.94 eV. But they don't all reach it at once until 3.47 eV.", "Up to 9 eV, the mean ε₂, smoothed by 0.1 eV, has peaks of 0.65 at 2.4 eV, 0.70 at 3.6 eV, 3.6 at 5.2 eV and 4.7 at 7.2 eV.", "The mean index doesn't rise from 656 nm to 486, where it is 2.06 and 1.88, so it has no Abbe number.", "Sunlight (AM1.5G) offers 9.1 mA/cm² above the band gap of 2.29 eV, of which a film 500 nm thick on a mirror, with no reflection at its front, absorbs 3.9. With only the radiative loss of a perfect absorber with that gap, a film's efficiency would be 7.1%. That is as uncertain as the absorption near the edge.", "The shift exceeds the gap that it corrects, so the strength of the absorption near the edge is uncertain. Where that absorption is strong, the index is uncertain too, even at long wavelengths. In a magnet one shift for all transitions is crude, and those within an ion's own shell, which colour many such crystals, are missing. Its magnetic order, with its orbitals, has less symmetry than the given structure, and so adds to any difference between polarisations. Domains, or warmth, would average that part out.", "The remaining notes are on the crystal's structure and ground state.", "In its magnetic order, a distortion shifts atoms by up to 0.05 Å, which is averaged out in the structure that is given.", "Without a U, the gap in r²SCAN of a compound with moments on an open d shell can be several times too narrow.", "The ground state leaves out spin–orbit coupling, which is strong on Ru, and can change or remove the moments, and with them the order and any gap."]}, "run_times": {"this_property": ["HSE06 single point with band energies (22 atoms, 32 k-points, bands at 6 k-points, spin-polarised): 61 s on 16 vCPUs (Intel Xeon).", "r²SCAN single point with independent-particle optics (22 atoms, 144 k-points, 36-point k-mesh for the optics, 184 bands, k·p interpolation between the k-points, spin-polarised): 36 s on 16 vCPUs (AMD EPYC).", "r²SCAN single point with independent-particle optics (22 atoms, 144 k-points, 1 k-point for the optics, 58 empty bands, spin-polarised): 55 s on 16 vCPUs (Intel Xeon).", "Together these used 41 vCPU-minutes."]}}